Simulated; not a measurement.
{"material": "amorphous SiO₂/largely crystalline HfO₂ with an oxide layer of 75% Al and 25% Nb", "family": "dipole layers between amorphous silica and largely crystalline hafnia", "design": {"dopant": "Nb", "codopant": "Al", "share": 75}, "added_cations_1e14_per_cm2": {"Al": 5.44, "Nb": 1.81}, "method": "Learned potentials made this structure. NEP89 quenched the two films, and PET-MAD relaxed them, and then, with every mass set to 25 u, melted the middle of the stack at 5000 K, held it at 3200 K for 4.5 ps, cooled it to 1400 K in 9 ps and then to 100 K, and relaxed it. r²SCAN at 500 eV (PAW, Γ point, dipole correction) then relaxed it for up to 12 steps, towards 0.12 eV/Å. Atoms tagged 0 stayed where the potentials put them, and those tagged 2 moved as one body. The undoped stacks' and crystalline oxides' values were calculated beforehand in the DFT code, with the same PAW files. A threshold shift is the vacuum step of a blank, which is the same stack with a layer of HfO₂, less this stack's.", "check_against_measurements": "This method missed its check: for six elements, differences between mean shifts were 0.32 V off, where 0.25 was allowed and predicting no change gives 0.44. That supports a large change's direction, and not its size. The other quantities are unchecked. Measured with Al alone, in other stacks: +40 mV for each 10¹⁴/cm² (Suarez-Segovia et al., IEEE Electron Device Letters), and +0.12 V for 0.56 nm of its oxide (Zheng et al., IEEE Transactions on Electron Devices, 2022). No measured shift was compared for Nb.", "limits": "There is no silicon channel, gate metal or fixed charge, and the layer was put at the interface by hand. The potentials have no explicit long-range electrostatics. PET-MAD's energies favour large dipoles more than r²SCAN's do, so it probably exaggerates differences between layers. The slab's free faces can set its gap. The melt's height is fixed by an assumed volume for each oxide, which the added thickness mostly repeats.", "note": "This is one small glass. Its step scatters from glass to glass by 0.6 to 1.2 V, depending on the layer, so only the mean of many is a prediction. A state's shares are as the DFT code divides it among the atoms, and another division would give other shares.", "zero_of_the_shifts": "The blank only adds HfO₂ to HfO₂, which should shift nothing, yet its vacuum step lies 0.26 ± 0.05 V from that of the stack with no layer, for an unknown cause. So the zero of these shifts is unsure by about that much, and those from the blank were mostly more negative than the measured ones.", "threshold_shift_of_all_cells_V": {"mean": 0.291, "standard_error": 0.074, "cells": 128, "mean_from_the_stack_with_no_layer": 0.556}, "r2SCAN": {"vacuum_step_hafnia_less_silica_eV": -2.193, "slab_gap_eV": 3.578, "highest_filled_state_shares": {"O": 0.95, "Si": 0.02, "Hf": 0.01, "Al": 0.01, "Nb": 0.0}, "lowest_empty_state_shares": {"O": 0.31, "Si": 0.01, "Hf": 0.04, "Al": 0.01, "Nb": 0.63}, "threshold_shift_V": 0.352, "largest_force_left_eV_per_angstrom": 0.084, "dopants": {"Al": {"effective_coordination_number": 3.87, "oxygen_bond_angstrom": 1.772, "share_of_its_oxygens_on_Si": 0.19, "share_of_its_oxygens_on_Hf": 0.71}, "Nb": {"effective_coordination_number": 4.34, "oxygen_bond_angstrom": 1.918, "share_of_its_oxygens_on_Si": 0.11, "share_of_its_oxygens_on_Hf": 0.67}}, "Si_O_Si_bridges": 45, "oxygens_on_one_Si": 6, "O_O_bonds": 0}, "structure_from_the_learned_potentials": {"cell_angstrom": [10.5, 10.5, 29.0], "elements": "O Si O Si O O Si Si O Si O Si O O O O Si O O O O Si Si O O O Si O O O O O Si O O O O Si O O O O Si O O Si Si Si O O O Si O O Si O O O O O O Si Si O O O O O Si Si Si Si O Hf O O Hf O O O Hf Hf O O O Hf O Hf O Hf O O Hf O O O O Hf O O O O O Hf Hf O O Hf Hf O O Hf Hf O Hf O O Hf O O O O O O O O Hf O Hf O Hf O O O O O O Hf O O O Hf Hf Hf Al O O Nb Al O O O Nb Al O Al O O O O O O Al O O Al", "tags": "0011100001111100010101111001100101010111011010111111001101100000000000111122222221121211112122221211111121212222222221211112222111221212111121111111111111111111111111", "positions_angstrom": [[10.264, 2.8, 5.472], [2.263, 7.018, 7.016], [5.542, 4.763, 18.311], [1.239, 9.519, 14.922], [4.151, 8.777, 10.007], [3.798, 2.827, 8.261], [10.419, 5.594, 7.512], [8.931, 3.667, 5.98], [3.517, 6.931, 6.013], [6.098, 6.846, 13.153], [5.889, 2.489, 10.185], [4.322, 2.6, 9.747], [8.336, 4.209, 11.653], [3.865, 0.993, 9.904], [2.628, 7.058, 8.596], [5.298, 7.05, 7.837], [6.586, 6.3, 8.429], [0.779, 10.348, 13.585], [7.691, 7.498, 8.494], [9.11, 6.414, 10.483], [1.378, 5.684, 6.833], [0.756, 1.015, 12.398], [6.016, 1.57, 11.554], [9.148, 2.425, 9.957], [0.512, 0.293, 10.984], [4.754, 1.205, 6.32], [3.985, 2.627, 6.657], [5.82, 8.396, 13.454], [2.177, 1.772, 12.368], [5.816, 10.239, 8.29], [1.142, 0.468, 6.102], [3.681, 5.891, 15.98], [9.658, 3.0, 8.542], [4.812, 2.081, 12.558], [2.437, 2.69, 6.108], [3.128, 4.218, 12.858], [10.167, 6.987, 8.288], [7.84, 5.652, 11.106], [3.863, 3.974, 10.496], [7.474, 9.108, 16.108], [7.506, 3.908, 5.194], [1.585, 8.457, 10.586], [4.921, 10.209, 9.783], [3.308, 9.922, 7.412], [10.042, 2.133, 12.47], [5.055, 7.336, 6.25], [0.553, 9.549, 9.987], [9.085, 7.523, 9.324], [6.656, 5.634, 9.937], [5.91, 0.014, 11.043], [9.537, 8.962, 9.87], [3.797, 5.117, 11.677], [1.452, 8.335, 6.508], [1.031, 9.946, 8.508], [2.908, 7.688, 10.061], [7.518, 1.792, 12.096], [5.306, 8.948, 6.026], [3.051, 6.408, 11.039], [5.064, 5.844, 12.381], [5.923, 6.235, 5.384], [10.247, 4.506, 8.694], [1.723, 9.815, 7.087], [6.281, 4.722, 5.955], [6.855, 5.044, 7.445], [4.933, 3.802, 6.027], [8.547, 2.899, 7.363], [9.44, 5.187, 6.29], [0.447, 2.175, 7.957], [0.943, 2.064, 6.387], [4.836, 10.209, 6.984], [3.341, 2.613, 13.151], [8.788, 2.647, 11.541], [5.58, 3.545, 15.551], [0.499, 9.467, 18.383], [0.585, 6.378, 23.742], [0.58, 8.819, 23.804], [9.334, 2.432, 23.381], [2.33, 6.427, 21.784], [4.08, 6.376, 23.741], [2.332, 1.179, 21.8], [2.33, 7.673, 23.373], [5.792, 5.471, 16.236], [0.629, 5.187, 16.279], [9.331, 9.152, 21.991], [7.726, 4.756, 16.585], [5.833, 2.431, 23.382], [4.056, 0.12, 20.151], [5.898, 1.162, 19.67], [2.61, 3.231, 18.35], [2.413, 6.904, 19.704], [5.828, 6.431, 21.783], [3.137, 2.403, 14.704], [0.584, 5.014, 22.266], [2.331, 3.897, 21.984], [7.582, 8.82, 23.806], [0.582, 3.576, 23.8], [7.641, 10.45, 20.007], [9.331, 7.675, 23.374], [7.65, 2.534, 20.042], [0.584, 7.879, 19.75], [4.162, 7.816, 19.366], [9.389, 2.938, 18.055], [9.477, 0.373, 17.991], [9.337, 6.76, 19.712], [4.082, 10.266, 22.282], [5.732, 10.142, 18.225], [9.334, 6.427, 21.787], [0.735, 4.092, 18.438], [7.583, 10.267, 22.284], [5.833, 3.902, 21.987], [7.583, 1.134, 23.759], [2.332, 2.429, 23.382], [0.582, 10.266, 22.282], [9.335, 3.897, 21.982], [7.585, 5.014, 22.263], [0.585, 1.132, 23.758], [4.08, 8.818, 23.802], [9.366, 1.452, 19.75], [4.083, 1.132, 23.757], [4.126, 1.215, 16.928], [3.954, 5.341, 20.15], [6.37, 7.141, 17.737], [0.66, 2.524, 19.805], [5.833, 9.156, 21.994], [7.585, 3.576, 23.796], [5.832, 1.183, 21.8], [5.831, 7.674, 23.373], [2.091, 8.169, 17.589], [7.309, 8.952, 18.256], [2.44, 10.297, 15.659], [4.081, 5.013, 22.265], [2.331, 9.152, 21.991], [7.574, 5.266, 20.061], [9.333, 1.178, 21.801], [2.153, 5.712, 18.162], [7.58, 6.379, 23.737], [9.27, 8.213, 17.932], [2.545, 1.533, 19.722], [0.563, 5.264, 20.138], [4.382, 2.58, 19.925], [4.081, 3.575, 23.798], [7.614, 3.913, 18.53], [3.839, 9.714, 17.447], [5.765, 6.551, 19.595], [4.07, 4.001, 18.977], [9.463, 5.466, 18.193], [10.453, 9.555, 15.963], [6.149, 1.857, 16.022], [9.316, 5.558, 16.378], [9.262, 6.921, 15.388], [6.405, 2.268, 17.953], [2.094, 0.226, 18.248], [2.038, 6.569, 16.289], [9.638, 1.666, 16.723], [7.448, 6.632, 12.309], [9.084, 8.447, 16.05], [0.397, 10.459, 20.164], [7.512, 7.766, 19.903], [5.846, 0.46, 14.859], [6.356, 6.244, 14.629], [8.066, 1.79, 15.905], [0.819, 2.052, 16.432], [5.96, 9.198, 15.0], [1.653, 7.906, 14.911], [4.68, 8.689, 16.08], [2.514, 1.562, 16.065]]}, "structure_after_r2SCAN": {"cell_angstrom": [10.5, 10.5, 29.0], "elements": "O Si O Si O O Si Si O Si O Si O O O O Si O O O O Si Si O O O Si O O O O O Si O O O O Si O O O O Si O O Si Si Si O O O Si O O Si O O O O O O Si Si O O O O O Si Si Si Si O Hf O O Hf O O O Hf Hf O O O Hf O Hf O Hf O O Hf O O O O Hf O O O O O Hf Hf O O Hf Hf O O Hf Hf O Hf O O Hf O O O O O O O O Hf O Hf O Hf O O O O O O Hf O O O Hf Hf Hf Al O O Nb Al O O O Nb Al O Al O O O O O O Al O O Al", "tags": "0011100001111100010101111001100101010111011010111111001101100000000000111122222221121211112122221211111121212222222221211112222111221212111121111111111111111111111111", "positions_angstrom": [[10.264, 2.8, 5.472], [2.263, 7.018, 7.016], [5.305, 4.688, 18.207], [1.047, 9.478, 14.836], [4.151, 8.764, 10.011], [3.798, 2.827, 8.261], [10.419, 5.594, 7.512], [8.931, 3.667, 5.98], [3.517, 6.931, 6.013], [5.998, 6.825, 13.086], [5.839, 2.503, 10.205], [4.277, 2.581, 9.747], [8.302, 4.222, 11.668], [3.842, 0.972, 9.892], [2.628, 7.058, 8.596], [5.298, 7.05, 7.837], [6.586, 6.3, 8.429], [0.644, 10.338, 13.509], [7.691, 7.498, 8.494], [9.084, 6.424, 10.493], [1.378, 5.684, 6.833], [0.684, 1.024, 12.346], [5.964, 1.581, 11.565], [9.107, 2.44, 9.951], [0.455, 0.322, 10.929], [4.754, 1.205, 6.32], [3.985, 2.627, 6.657], [5.655, 8.37, 13.337], [2.12, 1.749, 12.319], [5.816, 10.239, 8.29], [1.142, 0.468, 6.102], [3.455, 5.842, 15.887], [9.658, 3.0, 8.542], [4.745, 2.087, 12.564], [2.437, 2.69, 6.108], [3.043, 4.21, 12.843], [10.167, 6.987, 8.288], [7.813, 5.661, 11.104], [3.773, 3.939, 10.49], [7.241, 9.056, 16.006], [7.506, 3.908, 5.194], [1.576, 8.478, 10.589], [4.912, 10.2, 9.775], [3.308, 9.922, 7.412], [9.992, 2.151, 12.454], [5.055, 7.336, 6.25], [0.534, 9.55, 9.972], [9.082, 7.519, 9.32], [6.635, 5.641, 9.936], [5.88, 0.026, 11.05], [9.525, 8.958, 9.866], [3.72, 5.09, 11.65], [1.452, 8.335, 6.508], [1.031, 9.946, 8.508], [2.892, 7.696, 10.057], [7.467, 1.814, 12.1], [5.306, 8.948, 6.026], [3.008, 6.411, 11.039], [5.028, 5.764, 12.324], [5.923, 6.235, 5.384], [10.247, 4.506, 8.694], [1.723, 9.815, 7.087], [6.281, 4.722, 5.955], [6.855, 5.044, 7.445], [4.933, 3.802, 6.027], [8.547, 2.899, 7.363], [9.44, 5.187, 6.29], [0.447, 2.175, 7.957], [0.943, 2.064, 6.387], [4.836, 10.209, 6.984], [3.254, 2.602, 13.124], [8.737, 2.661, 11.528], [5.381, 3.505, 15.444], [0.268, 9.398, 18.274], [0.339, 6.291, 23.625], [0.334, 8.733, 23.687], [9.089, 2.345, 23.264], [2.085, 6.34, 21.667], [3.835, 6.29, 23.624], [2.086, 1.093, 21.683], [2.085, 7.586, 23.256], [5.567, 5.43, 16.137], [0.407, 5.12, 16.122], [9.085, 9.065, 21.874], [7.51, 4.718, 16.498], [5.588, 2.345, 23.264], [3.816, 0.045, 20.042], [5.658, 1.083, 19.552], [2.384, 3.164, 18.233], [2.155, 6.82, 19.586], [5.583, 6.344, 21.666], [2.981, 2.378, 14.669], [0.338, 4.928, 22.148], [2.086, 3.811, 21.867], [7.337, 8.733, 23.689], [0.336, 3.49, 23.683], [7.404, 10.376, 19.885], [9.086, 7.589, 23.257], [7.415, 2.463, 19.939], [0.34, 7.804, 19.64], [3.917, 7.725, 19.265], [9.15, 2.889, 17.957], [9.273, 0.332, 17.87], [9.094, 6.694, 19.596], [3.836, 10.18, 22.165], [5.491, 10.068, 18.119], [9.089, 6.341, 21.67], [0.505, 4.017, 18.311], [7.337, 10.181, 22.167], [5.588, 3.816, 21.87], [7.338, 1.048, 23.642], [2.087, 2.343, 23.265], [0.336, 10.18, 22.165], [9.09, 3.811, 21.865], [7.34, 4.927, 22.146], [0.34, 1.046, 23.641], [3.834, 8.731, 23.685], [9.132, 1.385, 19.636], [3.838, 1.045, 23.64], [3.906, 1.163, 16.866], [3.702, 5.252, 20.034], [6.119, 7.059, 17.629], [0.431, 2.452, 19.689], [5.587, 9.069, 21.877], [7.34, 3.49, 23.679], [5.587, 1.097, 21.683], [5.586, 7.587, 23.256], [1.851, 8.094, 17.482], [7.052, 8.868, 18.14], [2.224, 10.264, 15.606], [3.836, 4.927, 22.148], [2.085, 9.066, 21.874], [7.35, 5.188, 19.941], [9.087, 1.092, 21.684], [1.9, 5.644, 18.032], [7.334, 6.293, 23.62], [9.023, 8.176, 17.83], [2.314, 1.47, 19.616], [0.335, 5.185, 20.028], [4.15, 2.509, 19.822], [3.836, 3.488, 23.681], [7.36, 3.828, 18.414], [3.598, 9.653, 17.331], [5.518, 6.47, 19.485], [3.841, 3.918, 18.864], [9.281, 5.436, 18.065], [10.242, 9.504, 15.855], [5.91, 1.807, 15.921], [9.1, 5.505, 16.256], [9.071, 6.891, 15.302], [6.151, 2.201, 17.857], [1.859, 0.159, 18.162], [1.8, 6.502, 16.161], [9.41, 1.634, 16.617], [7.39, 6.629, 12.31], [8.86, 8.414, 15.948], [0.14, 10.38, 20.055], [7.254, 7.688, 19.793], [5.61, 0.41, 14.765], [6.19, 6.273, 14.592], [7.829, 1.748, 15.826], [0.598, 2.029, 16.359], [5.741, 9.149, 14.897], [1.46, 7.869, 14.807], [4.454, 8.641, 15.966], [2.298, 1.536, 15.997]]}, "run_times": ["melt and quench of 2 cells with the learned potential PET-MAD, 64 runs (166 atoms): 2,433 to 7,485 s each on 4 vCPUs (AMD EPYC, Intel Xeon).", "r²SCAN relaxation, 128 runs (166 atoms): 93 to 1,123 s each on 16 vCPUs (AMD EPYC, Intel Xeon).", "HSE06 single point, 4 runs (166 atoms): 483 to 681 s each on 16 vCPUs (AMD EPYC)."]}